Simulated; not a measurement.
{"formula": "Co2Ge3S3", "space_group": "R-3", "property": "surface energy and band edges", "of": {"face": "(1 1 -2 0)", "terminations": ["S, with Ge at 0.09 Å beneath it as cut", "Ge2S2, with Co4Ge2S2 at 0.91 Å beneath it as cut"]}, "method": {"name": "r²SCAN on a slab, with HSE06 for the band edges that are marked so", "program": "dft", "known_error": "In our tests on ten faces, ionisation energies were on average 0.4 eV off in HSE06 and 0.8 in r²SCAN, and up to 1.1 and 1.7 too low (MgO), and seven faces' affinities 0.3 and 0.4 eV off on average, and up to 0.9 and 1.2; the surface energy is untested."}, "notes": ["The slab has no spin, so any moment that Co would take up at the face is left out.", "The band edges given are the crystal's own.", "Broken Ge–S bonds may be left dangling, and a face that rebonds can have a far lower energy and other band edges.", "The surface stress is rough: in our test on one face of a metal, it went from 0.8 to 1.9 N/m with the mesh and the thickness.", "The slab's two sides differ, so its energy and stress are their means, and any pair of numbers is in the order of the terminations.", "The slab is bare and stoichiometric. A learned potential (PET-OMat) chose its cut and starting positions, from which r²SCAN relaxed it, with its middle held. A reconstruction may have been missed."], "caution": "Some of these results are doubtful; see the notes after them.", "structure": {"cell": {"a": 11.304, "c": 13.877}, "sites": [["Co", "6c", 0, 0, 0.2447], ["Co", "18f", 0.0004, 0.4981, 0.7563], ["Ge", "18f", 0.0109, 0.8376, 0.3396], ["Ge", "18f", 0.0602, 0.4557, 0.6057], ["S", "18f", 0.0189, 0.8381, 0.8345], ["S", "18f", 0.0538, 0.4529, 0.1002]], "relaxed_in": "r²SCAN", "starting_structure": "a calculated one from the Materials Project", "slab": {"atoms": 96, "thickness_A": 17.0, "surface_cell": {"a": 8.0, "b": 11.32, "gamma": 89.9}}}, "values": {"mean_surface_energy_J_per_m2": 1.3, "ionisation_energy_eV": [4.81, 4.87], "electron_affinity_eV": [4.06, 4.13], "ionisation_energy_hse06_eV": [4.97, 4.95], "electron_affinity_hse06_eV": [3.78, 3.76], "work_function_eV": [4.82, 4.89], "mean_tensile_surface_stress_averaged_over_directions_N_per_m": 0.0, "outer_atoms_move_out_from_slab_middle_A": [{"S": -0.17}, {"S": -0.05, "Ge": {"least": -0.15, "greatest": 0.0}}]}, "ground_state": {"method": "r²SCAN", "program": "dft", "energy_above_hull_meV_per_atom": 0, "magnetic_order": "none"}, "notes_on_the_results": {"notes": ["The slab has next to no gap, because its faces have states of their own or charge passes between them. Moments or a larger reconstruction could open a gap and lower the energy.", "The band edges in HSE06 rest on its gap for the crystal, of 1.19 eV. If this gap lies between the filled and the empty d levels of Co, HSE06 may overstate it, since in pyrite it sets such levels over 1 eV farther apart than GW does (Zhang and Jiang, 2021, Front. Chem. 9, 747972).", "HSE06 was run on a mesh that is coarse for a slab with no gap, so its band edges are less sure.", "The cut breaks 4.4 Co–Ge (2.29 to 2.31 Å), 4.4 Co–S (2.24 to 2.27 Å) and 4.4 Ge–S (2.37 to 2.56 Å) bonds per nm², for the two new faces together.", "Another cut of this face gives 1.31 J/m², as the mean of its two sides.", "The remaining notes are on the crystal's structure and ground state.", "At its size, the gap in r²SCAN is typically 20 to 40% too narrow, by our tests, and can be under half the real one."]}, "run_times": {"this_property": ["The learned potential PET-OMat, first guess at the structure, which DFT may not use (32 atoms): 10 s on 4 vCPUs (Intel Xeon).", "The learned potential PET-OMat, screening and relaxations of candidate slabs, 4 runs: from 2.1 min (at most 128 atoms, 1 face) to 7.5 min (at most 128 atoms, 13 faces) on 16 vCPUs (AMD EPYC), summing to 15 min.", "r²SCAN single point, 38 runs: from 20 s (32 atoms, 80 k-points) to 17 min (192 atoms, 20 k-points, cell with vacuum) on 16 vCPUs (AMD EPYC), summing to 2.4 h.", "r²SCAN relaxation in a fixed cell, 14 runs (cell with vacuum): from 61 s (64 atoms, 6 k-points, 7 steps) to 8.1 min (128 atoms, 12 k-points, 5 steps) on 16 vCPUs (AMD EPYC), summing to 47 min.", "r²SCAN relaxation in a fixed cell, 2 runs (192 atoms, 12 k-points, cell with vacuum, 7 steps): 8.6 to 9.3 min each on 32 vCPUs (AMD EPYC).", "r²SCAN single point with band energies, 6 runs: from 6 s (32 atoms, 54 k-points, bands at 1 k-point) to 24 min (192 atoms, 20 k-points, bands at 14 k-points, cell with vacuum) on 16 vCPUs (AMD EPYC), summing to 63 min.", "r²SCAN single point with band energies (32 atoms, 32 k-points, bands at 1 k-point): 18 s on 4 vCPUs (AMD EPYC).", "HSE06 single point with band energies (32 atoms, 32 k-points, bands at 1 k-point): 50 s on 32 vCPUs (AMD EPYC).", "HSE06 single point (32 atoms, 32 k-points): 4.5 min on 16 vCPUs (AMD EPYC).", "HSE06 single point, 4 runs (64 atoms, cell with vacuum): from 5.3 min to 7.2 min (both of those: 6 k-points) on 16 vCPUs (AMD EPYC), summing to 26 min.", "Together these used 89 vCPU-hours.", "These runs were for 6 cuts of its faces together."]}}